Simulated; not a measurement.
{"material": "amorphous Si₅₅B₄₀Al₅ oxide", "family": "silicate glasses and oxynitrides", "design": {"base": "Si", "second": "Al", "second_percent": 5, "third": "B", "third_percent": 40, "fourth": null, "fourth_percent": 0, "nitrogen": 0}, "nominal_atomic_percent": {"Al": 1.8, "B": 14.41, "O": 63.96, "Si": 19.82}, "method": "One cell of this glass, which learned potentials quenched from the melt and DFT then relaxed. One cell's values scatter about the glass's. Springs kept the hot anions from pairing. So fast a quench leaves more disorder than a real glass has, and the composition may really crystallise or unmix. VASP then calculated the cells in r²SCAN+rVV10 at one k-point, without spin. A cell counts as relaxed if no force is over 0.15 eV/Å. A learned potential proposes how the ions follow a strain or a field, and directions in which it slides are pinned. That can leave one cell's modulus a fifth too high. The moduli are Voigt's averages, an upper bound. Neighbours are counted within 1.32 times the cation's usual distance to its three nearest anions, and their means are over the cations. The mean bond length averages each kind of bond's median. The formation energy is from the elements' crystals and molecules, whose runs had their own cutoff and k-meshes, with no correction. The electrons' responses are plain r²SCAN's. The spectrum is of independent electrons on a finer mesh, with the empty bands raised by HSE06's shift. Tauc's line is fitted where α is 30,000 to 200,000 per cm, and no gap is given where it ends well below the cells' lowest transitions. The index is at 633 nm, from ε∞ in a finite field, with that spectrum's dispersion.", "check_against_measurements": {"summary": "Against measurements on dense films and bulk glasses of oxides and oxynitrides, this method's mean error, and its root-mean-square error in a change, were: density 1% low and 5% (45 cases); Young's modulus 18% low and 21% (29 cases); index 1% high and 3% (34 cases); dielectric constant κ 3% low and 37% (76 cases); Tauc gap 13% low and 23% (31 cases, and 1 with no value). Over amorphous materials of all sorts, they were 1% high and 2% for 50 bond lengths, and 1% high and 13% for 53 coordination numbers. No formation energy or thermal conductivity was compared.", "properties": {"density": {"bar": "met", "least_change_taken_as_resolved": "12%"}, "Young's modulus": {"bar": "missed, with an error in a change of 21% (23% among films), against a bar of 11% and 64% for predicting no change", "least_change_taken_as_resolved": "26%"}, "refractive index": {"bar": "missed, with an error in a change of 4.1% among films, against a bar of 3.5% and 19% for predicting no change", "least_change_taken_as_resolved": "7%"}, "dielectric constant κ": {"bar": "missed, with an error in a change of 37% (45% among films), against a bar of 15% and 90% for predicting no change", "least_change_taken_as_resolved": "57%"}, "Tauc gap": {"bar": "missed, with an error in a change of 23%, against a bar of 9% and 39% for predicting no change", "least_change_taken_as_resolved": "26%"}, "mean bond length": {"bar": "missed, with an error in a change of 2.7% among films, against a bar of 2% and 22% for predicting no change", "least_change_taken_as_resolved": "4%"}, "mean coordination number": {"bar": "missed, with an error in a change of 13% (15% among films), against a bar of 10% and 69% for predicting no change", "least_change_taken_as_resolved": "17%"}}}, "atoms_in_the_cell": {"Al": 2, "B": 14, "O": 62, "Si": 19}, "density_g_per_cm3": 2.1, "youngs_modulus_gpa": 48.919, "mean_coordination": 3.571, "mean_bond_length_angstrom": 1.54, "formation_energy_ev_per_atom": -2.794, "bulk_modulus_gpa": 27.78, "shear_modulus_gpa": 20.273, "failures": [], "structure_from_the_learned_potential": {"cubic_cell_side_angstrom": 11.108, "positions_angstrom": {"Al": [[6.15, 7.3, 1.404], [4.194, 1.208, 1.955]], "B": [[6.068, 3.906, 10.301], [2.447, 3.119, 0.672], [0.182, 8.77, 7.272], [2.557, 5.687, 2.871], [8.807, 1.843, 5.561], [8.993, 9.178, 7.773], [6.205, 2.95, 1.309], [4.223, 9.932, 9.466], [7.223, 10.936, 5.126], [3.476, 2.685, 8.243], [10.509, 3.81, 8.195], [4.824, 5.875, 3.102], [10.284, 8.87, 1.379], [3.831, 4.65, 6.819]], "O": [[1.304, 0.796, 6.509], [6.611, 6.995, 5.69], [5.327, 2.45, 2.195], [3.398, 10.65, 5.808], [0.14, 2.81, 7.632], [1.795, 4.129, 0.806], [1.297, 5.484, 6.325], [0.44, 0.439, 2.034], [1.021, 0.555, 10.558], [7.688, 1.091, 5.354], [3.419, 8.909, 9.089], [4.44, 6.451, 4.302], [5.874, 4.04, 0.53], [9.705, 1.279, 0.292], [2.863, 0.8, 2.937], [2.491, 2.202, 9.073], [3.528, 4.023, 8.01], [7.447, 2.405, 1.055], [6.864, 7.103, 10.978], [0.095, 7.894, 1.407], [4.48, 8.371, 6.093], [8.591, 8.177, 6.938], [3.633, 11.081, 9.966], [4.612, 8.182, 1.383], [1.226, 10.377, 4.294], [10.284, 9.626, 7.658], [6.024, 10.588, 5.689], [7.403, 0.154, 10.689], [2.17, 6.925, 2.491], [9.157, 3.588, 8.347], [10.361, 9.866, 0.424], [3.346, 4.094, 5.661], [7.896, 10.028, 4.338], [11.081, 5.005, 8.533], [6.733, 8.964, 2.216], [3.798, 5.211, 2.481], [1.748, 4.996, 3.725], [4.62, 9.566, 3.727], [4.52, 5.818, 6.851], [10.047, 1.292, 5.655], [0.038, 7.449, 7.562], [5.578, 9.873, 9.35], [3.073, 1.94, 0.467], [2.19, 6.552, 8.648], [6.672, 3.31, 7.32], [4.981, 10.878, 1.45], [2.101, 9.519, 1.902], [6.049, 6.061, 2.582], [6.836, 0.797, 8.202], [8.151, 0.129, 2.081], [8.245, 5.524, 6.961], [4.492, 6.675, 9.904], [6.385, 4.939, 9.5], [6.638, 7.195, 8.335], [5.882, 2.656, 9.761], [4.456, 1.857, 7.764], [8.162, 9.744, 8.687], [8.697, 3.205, 5.759], [1.299, 9.241, 6.65], [0.901, 3.072, 5.184], [9.307, 8.855, 2.346], [2.237, 7.656, 11.025]], "Si": [[1.723, 7.993, 1.402], [1.807, 4.411, 5.207], [4.66, 9.784, 5.33], [6.095, 6.528, 9.698], [3.086, 7.422, 9.676], [8.069, 9.79, 2.757], [6.99, 10.677, 9.25], [0.289, 2.009, 6.238], [1.789, 10.537, 5.81], [8.153, 1.007, 0.724], [1.687, 10.828, 2.811], [5.075, 9.477, 2.184], [8.153, 3.932, 7.112], [5.006, 6.891, 5.721], [2.492, 1.042, 10.177], [10.939, 0.267, 0.544], [5.992, 2.16, 8.214], [0.907, 6.105, 7.773], [7.533, 6.967, 7.013]]}}, "structure_relaxed_by_dft": {"cubic_cell_side_angstrom": 11.103, "positions_angstrom": {"Al": [[6.16, 7.314, 1.4], [4.182, 1.217, 1.963]], "B": [[6.047, 3.909, 10.292], [2.486, 3.144, 0.646], [0.193, 8.761, 7.266], [2.554, 5.678, 2.864], [8.81, 1.836, 5.569], [8.995, 9.178, 7.771], [6.18, 2.959, 1.316], [4.22, 9.922, 9.459], [7.232, 10.915, 5.134], [3.471, 2.68, 8.235], [10.494, 3.803, 8.2], [4.827, 5.877, 3.087], [10.277, 8.862, 1.357], [3.838, 4.642, 6.81]], "O": [[1.316, 0.787, 6.542], [6.605, 7.011, 5.676], [5.308, 2.461, 2.214], [3.405, 10.655, 5.804], [0.117, 2.78, 7.659], [1.851, 4.167, 0.745], [1.313, 5.479, 6.318], [0.418, 0.426, 2.048], [1.023, 0.573, 10.58], [7.694, 1.075, 5.365], [3.418, 8.896, 9.083], [4.438, 6.443, 4.293], [5.838, 4.041, 0.526], [9.69, 1.294, 0.302], [2.853, 0.796, 2.939], [2.497, 2.202, 9.08], [3.525, 4.019, 8.0], [7.419, 2.407, 1.048], [6.867, 7.128, 10.965], [0.097, 7.89, 1.377], [4.464, 8.364, 6.09], [8.59, 8.178, 6.932], [3.621, 11.064, 9.969], [4.609, 8.179, 1.388], [1.217, 10.379, 4.31], [10.289, 9.621, 7.65], [6.037, 10.555, 5.7], [7.395, 0.148, 10.69], [2.155, 6.921, 2.502], [9.134, 3.596, 8.354], [10.35, 9.87, 0.41], [3.356, 4.083, 5.65], [7.903, 10.014, 4.334], [11.081, 4.996, 8.519], [6.73, 8.968, 2.205], [3.798, 5.218, 2.46], [1.757, 4.966, 3.715], [4.627, 9.565, 3.729], [4.531, 5.81, 6.841], [10.053, 1.284, 5.664], [0.046, 7.439, 7.556], [5.576, 9.874, 9.344], [3.084, 1.945, 0.473], [2.193, 6.539, 8.649], [6.657, 3.314, 7.314], [4.97, 10.885, 1.453], [2.093, 9.513, 1.915], [6.057, 6.072, 2.573], [6.839, 0.804, 8.197], [8.135, 0.132, 2.084], [8.23, 5.524, 6.943], [4.497, 6.668, 9.901], [6.391, 4.944, 9.498], [6.632, 7.197, 8.32], [5.852, 2.659, 9.747], [4.447, 1.85, 7.741], [8.159, 9.747, 8.679], [8.7, 3.196, 5.772], [1.317, 9.23, 6.654], [0.907, 3.056, 5.207], [9.3, 8.847, 2.325], [2.252, 7.649, 11.03]], "Si": [[1.725, 7.986, 1.405], [1.815, 4.395, 5.204], [4.661, 9.778, 5.333], [6.099, 6.534, 9.689], [3.087, 7.41, 9.674], [8.07, 9.784, 2.752], [6.988, 10.676, 9.244], [0.296, 1.994, 6.262], [1.797, 10.531, 5.821], [8.136, 1.014, 0.726], [1.674, 10.822, 2.822], [5.07, 9.48, 2.183], [8.139, 3.934, 7.11], [4.999, 6.888, 5.712], [2.496, 1.044, 10.183], [10.921, 0.277, 0.551], [5.978, 2.157, 8.201], [0.915, 6.095, 7.767], [7.529, 6.973, 6.998]]}}, "run_times": ["melt and quench on the learned potential PET-MAD-S 1.6 (with VASP's single points, to correct its pressure), 6 runs (97 to 100 atoms): 3,500 to 5,204 s each on 4 vCPUs (AMD EPYC, Intel Xeon).", "r²SCAN+rVV10 relaxation in VASP, 6 runs (97 to 100 atoms): 251 to 906 s each on 16 vCPUs (AMD EPYC, Intel Xeon).", "r²SCAN response to a field in VASP, 4 runs (97 to 100 atoms): 924 to 1,768 s each on 16 vCPUs (AMD EPYC, Intel Xeon).", "r²SCAN+rVV10 force constants in VASP, 4 runs (97 to 100 atoms): 611 to 845 s each on 16 vCPUs (AMD EPYC).", "r²SCAN+rVV10 elastic constants in VASP, 5 runs (97 to 100 atoms): 792 to 1,253 s each on 16 vCPUs (AMD EPYC, Intel Xeon).", "HSE06 levels in VASP, 4 runs (97 to 100 atoms): 112 to 186 s each on 16 vCPUs (AMD EPYC, Intel Xeon).", "r²SCAN optical spectrum in VASP, 4 runs (97 to 100 atoms): 321 to 713 s each on 16 vCPUs (AMD EPYC, Intel Xeon).", "r²SCAN+rVV10 elastic constants in VASP, with no result: 872 s on 16 vCPUs (AMD EPYC).", "r²SCAN response to a field in VASP (again, by damped steps, as the Born charges had missed their sum rule) (100 atoms): 875 s on 16 vCPUs (Intel Xeon)."]}